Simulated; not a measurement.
{"formula": "Ba5SrAg4", "space_group": "C2/m", "property": "relaxed structure and formation energy", "method": {"name": "r²SCAN", "program": "dft", "known_error": "On alloys and other crystals with few anions or none in our tests, it missed measured formation enthalpies by 0.05 eV per atom and volumes by 1.5% on average. Its competing phases and elements may have used any of our builds. Put on one zero, their energies agreed within 0.13 meV per atom in nine of ten, but about one magnetic run in fifty ended in another state."}, "notes": ["A learned potential took the relaxation's first steps, and DFT finished it. No distortion of lower symmetry was looked for, except any that an order of spins or orbitals brings, so the crystal may be unstable against one.", "The hull is built from a list of measured and predicted phases of these elements, in the same method. Most of those were relaxed by a learned potential and then loosely by DFT, which in a few left the potential's cell as it was.", "In our tests the cohesive energies of 22 transition metals missed by 0.4 eV per atom on average, and a compound carries its elements' errors in proportion.", "The states at the Fermi level are averaged over about 0.1 eV.", "A label such as Ba1 counts that element's sites, in the structure's order.", "The formation energy is relative to bcc Ba, fcc Sr (ferromagnetic in r²SCAN, unlike the real metal; the moments lower that metal by about 8 meV per Sr atom) and fcc Ag.", "Our list of phases has no other structure of this formula, so none was compared."], "caution": "Some of these results are doubtful; see the notes after them.", "values": {"formation_energy_eV_per_atom": -0.167, "energy_above_hull_meV_per_atom": 54, "cohesive_energy_eV_per_atom": 2.51, "band_gap_eV": 0.0, "states_at_fermi_level_per_eV_per_atom": 0.65, "unenhanced_sommerfeld_coefficient_mJ_per_K2_per_mol_of_atoms": 1.52, "density_g_per_cm3": 5.06, "volume_Å3_per_atom": 39.55, "magnetic_order": "antiferromagnetic", "kind_of_order_is_decided_in_this_method": true, "net_moment_μB_per_formula_unit": 0.0, "dimensions_of_bonding": 3, "is_polar": false, "nearest_neighbours_Å": {"Sr–Ag": 3.42, "Ba–Ag": 3.43}, "neighbours": {"Ba1": "6 Ag (2 at 3.51 and 4 at 3.56 Å), 4 Ba at 4.00 Å and 2 Sr at 4.03 Å", "Ba2": "5 Ag at 3.43 to 3.58 Å, 4 Ba (1 at 4.02, 1 at 4.04 and 2 at 4.06 Å) and 2 Sr at 4.04 Å", "Ba3": "5 Ag at 3.50 to 3.56 Å and 6 Ba at 4.00 to 4.14 Å", "Sr": "6 Ag (4 at 3.42 and 2 at 3.46 Å) and 6 Ba (2 at 4.03 and 4 at 4.04 Å)", "Ag1": "1 Sr at 3.46 Å and 7 Ba at 3.46 to 3.58 Å", "Ag2": "2 Sr at 3.42 Å, 6 Ba at 3.43 to 3.56 Å and 1 Ag at 3.79 Å"}, "lowest_mixture_of_other_formulas": [{"formula": "BaAg", "space_group": "Pnma", "share_of_atoms": 0.653, "formation_energy_eV_per_atom": -0.267, "structure_is_from": "the Materials Project"}, {"formula": "Ba13Sr2", "space_group": "P-1", "share_of_atoms": 0.2, "formation_energy_eV_per_atom": -0.022, "structure_is_from": "Alexandria"}, {"formula": "SrAg", "space_group": "Pnma", "share_of_atoms": 0.147, "formation_energy_eV_per_atom": -0.29, "structure_is_from": "the Materials Project"}], "energy_above_that_mixture_meV_per_atom": 54}, "structure": {"cell": {"a": 17.26, "b": 5.683, "c": 8.065, "beta": 90.8}, "sites": [["Ba", "2a", 0, 0, 0], ["Ba", "4i", 0.3338, 0, 0.4966], ["Ba", "4i", 0.3372, 0, 0.9981], ["Sr", "2c", 0, 0, 0.5], ["Ag", "4i", 0.1649, 0, 0.7492], ["Ag", "4i", 0.4996, 0, 0.7351]], "relaxed_in": "r²SCAN", "before_relaxation": {"source": "a calculated one from the Alexandria database", "space_group": "C2/m", "cell": {"a": 17.458, "b": 5.722, "c": 8.186, "beta": 90.8}, "sites": [["Ba", "2a", 0, 0, 0], ["Ba", "4i", 0.3347, 0, 0.4961], ["Ba", "4i", 0.3365, 0, 0.9974], ["Sr", "2c", 0, 0, 0.5], ["Ag", "4i", 0.1667, 0, 0.7492], ["Ag", "4i", 0.4981, 0, 0.7372]]}}, "notes_on_the_results": {"notes": ["Only some starts reach its moments, and DFT often gives such a metal moments that the real one lacks, so this one's may not be real."]}, "run_times": {"relaxation_and_ground_state": ["The learned potential PET-MAD, first guess at the structure, which DFT may not use (10 atoms): 12 s on 4 vCPUs (AMD EPYC).", "r²SCAN single point, 2 runs (10 atoms): 11 s (72 k-points, light settings) and 38 s (24 k-points, spin-polarised) on 4 vCPUs (AMD EPYC).", "r²SCAN single point, 8 runs (10 atoms, 72 k-points, spin-polarised, light settings): 10 to 18 s each on 16 vCPUs (AMD EPYC), summing to 1.8 min.", "r²SCAN relaxation, 3 runs (10 atoms): from 15 s (216 k-points, 3 steps) to 2.0 min (216 k-points, spin-polarised, 4 steps) on 16 vCPUs (AMD EPYC), summing to 2.5 min.", "r²SCAN single point with band energies (10 atoms, 216 k-points, bands at 168 k-points, spin-polarised): 1.9 min on 16 vCPUs (AMD EPYC).", "Together these used 1.7 vCPU-hours."]}}